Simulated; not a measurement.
{"formula": "Rb2ScNpS4", "space_group": "P2/m", "property": "electric field gradients and quadrupole couplings", "method": {"name": "r²SCAN+rVV10", "program": "dft", "known_error": "In our tests on 74 crystals, none a known magnet or with a U, 83 quadrupole couplings lay typically 10% from the measured ones, but small ones can be far off, and in four salts with nearly degenerate d orbitals Fe's Mössbauer splittings were mostly 1.6 to 3 times too large."}, "notes": ["The gradients are for atoms at rest. Vzz is the tensor's principal value of largest size. A coupling is the size of eQVzz/h, for the isotope's tabulated quadrupole moment Q (Stone, IAEA, INDC(NDS)-0833, 2021). A site's number counts its element's sites in the structure's order.", "Spin–orbit coupling is left out, which can move the gradients at and beside Np. In our tests it moved some heavy elements' by next to nothing, and Bi's in Bi₂Se₃ by over half.", "The gradients are those of the magnetic state, whose order, uneven filling of the orbitals or slight distortion can give a site a gradient or an asymmetry that the structure's symmetry forbids. Where it makes a site's atoms differ, the largest is given. An NQR line leaves out the hyperfine field of that order, which would split it.", "The remaining notes are on the crystal's structure and ground state.", "A partly filled 5f shell has several states in r²SCAN, and a calculation can end in one that is up to 0.1 eV per atom above the lowest, with another gap and another ranking of the magnetic orders.", "The ground state's moments on neptunium are the spins alone, without the orbital moments that spin–orbit coupling brings. The real moments on neptunium, and their order, may be quite different, or they may vanish.", "r²SCAN puts the filled 5f levels of neptunium too high and the empty ones too low, so the real gap may be much wider than r²SCAN's.", "r²SCAN+rVV10 can choose the wrong magnetic order, or give one to a crystal that really has none."], "structure": {"cell": {"a": 6.935, "b": 4.001, "c": 7.918, "beta": 106.84}, "sites": [["Rb", "1a", 0, 0, 0], ["Rb", "1e", 0.5, 0.5, 0], ["Sc", "1f", 0, 0.5, 0.5], ["Np", "1g", 0.5, 0, 0.5], ["S", "2m", 0.2139, 0, 0.687], ["S", "2n", 0.2515, 0.5, 0.307]], "relaxed_in": "r²SCAN+rVV10", "starting_structure": "a calculated one from the Alexandria database"}, "values": {"sites": {"Rb1": {"Vzz_1e21_V_per_m2": -8.35, "asymmetry": 0.13, "isotope": "87Rb", "quadrupole_coupling_size_MHz": 27.0, "highest_NQR_line_MHz": 13.5}, "Rb2": {"Vzz_1e21_V_per_m2": -6.55, "asymmetry": 0.11, "isotope": "87Rb", "quadrupole_coupling_size_MHz": 21.1, "highest_NQR_line_MHz": 10.6}, "Sc": {"Vzz_1e21_V_per_m2": 1.03, "asymmetry": 0.35, "Vzz_axis": "at 87° to its shortest bond (to S)", "isotope": "45Sc", "quadrupole_coupling_size_MHz": 5.48, "highest_NQR_line_MHz": 1.16}, "Np": {"Vzz_1e21_V_per_m2": null}, "S1": {"Vzz_1e21_V_per_m2": -2.42, "asymmetry": 0.54, "isotope": "33S", "quadrupole_coupling_size_MHz": 4.06, "highest_NQR_line_MHz": 2.12}, "S2": {"Vzz_1e21_V_per_m2": 2.38, "asymmetry": 0.61, "isotope": "33S", "quadrupole_coupling_size_MHz": 4.0, "highest_NQR_line_MHz": 2.12}}}, "ground_state": {"method": "r²SCAN+rVV10", "program": "dft", "energy_above_hull_meV_per_atom": 21, "magnetic_order": "antiferromagnetic"}, "notes_on_the_results": {"notes": ["In 10²¹ V/m², Vzz comes out as +21.4 (asymmetry 0.40) at Np. That isn't given as a value, since the f shell may be partly filled, and this calculation can't be relied on for which of its orbitals are filled."]}, "run_times": {"this_property": ["r²SCAN+rVV10 single point with electric field gradients (16 atoms, 100 k-points, spin-polarised): 19 min on 4 vCPUs (Intel Xeon)."]}}